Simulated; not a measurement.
{"formula": "Mg2NiIr3Sn4", "space_group": "P-4m2", "property": "Mössbauer parameters", "of": {"nucleus": "119Sn"}, "method": {"name": "r²SCAN", "program": "dft", "known_error": "In our tests its isomer shifts missed 27 measured ones by 0.12 mm/s on average, and its splittings were typically a quarter off, and too large for tin(II)."}, "notes": ["The parameters are for atoms at rest. Velocities are for the γ ray of 23.87 keV. The splitting has the sign of eQVzz, for the excited level's tabulated quadrupole moment Q of −132 mb (Stone, IAEA, INDC(NDS)-0833, 2021). A site's number counts its element's sites in the structure's order.", "The isomer shift is against CaSnO₃ or SnO₂, from the density at the nucleus by a straight line that is fitted to the measured shifts of 27 sites. How well it ranks similar crystals hasn't been tested.", "Spin–orbit coupling is left out, which can move the gradients at and beside Ir and Sn. In our tests it moved some heavy elements' by next to nothing, and Bi's in Bi₂Se₃ by over half."], "values": {"sites": {"Sn1": {"isomer_shift_mm_per_s": 1.43, "quadrupole_splitting_mm_per_s": 0.68, "Vzz_1e21_V_per_m2": -8.25, "asymmetry": 0, "Vzz_axis": "along c"}, "Sn2": {"isomer_shift_mm_per_s": 1.43, "quadrupole_splitting_mm_per_s": 0.69, "Vzz_1e21_V_per_m2": -8.33, "asymmetry": 0, "Vzz_axis": "along c"}, "Sn3": {"isomer_shift_mm_per_s": 1.62, "quadrupole_splitting_mm_per_s": 1.44, "Vzz_1e21_V_per_m2": -15.9, "asymmetry": 0.75, "Vzz_axis": "along c (towards a neighbouring Ir)"}}, "mean_isomer_shift_mm_per_s": 1.52}, "structure": {"cell": {"a": 4.131, "c": 11.667}, "sites": [["Mg", "2g", 0, 0.5, 0.2665], ["Ni", "1a", 0, 0, 0], ["Ir", "1b", 0.5, 0.5, 0], ["Ir", "2g", 0, 0.5, 0.6449], ["Sn", "1c", 0.5, 0.5, 0.5], ["Sn", "1d", 0, 0, 0.5], ["Sn", "2g", 0, 0.5, 0.8667]], "relaxed_in": "r²SCAN", "starting_structure": "a guess, made by putting other elements into a known structure and scaling its cell"}, "ground_state": {"method": "r²SCAN", "program": "dft", "energy_above_hull_meV_per_atom": 240, "magnetic_order": "none"}, "notes_on_the_results": {"notes": ["By Löwdin's projections, Sn1's valence shell holds 1.31 s and 2.84 p electrons, of which the p orbital along the axis of Vzz holds 1.12 electrons, and the two across it 0.86 each on average; Sn2's valence shell holds 1.32 s and 2.85 p electrons, of which the p orbital along the axis of Vzz holds 1.12 electrons, and the two across it 0.86 each on average; Sn3's valence shell holds 1.52 s and 3.12 p electrons, of which the p orbital along the axis of Vzz holds 1.11 electrons, and the two across it 1.01 each on average. These counts move charge from anions to cations, so they compare only between sites with like neighbours, and to about 0.03 electron. In our tests such counts followed large changes of a gradient, but not always those of about 10%. In a few test crystals an s electron was worth about +3.6 mm/s of shift, and a p electron −0.4."]}, "run_times": {"this_property": ["r²SCAN single point with electric field gradients, 2 runs (10 atoms): 17 s (1,960 k-points) and 19 s (968 k-points) on 16 vCPUs (AMD EPYC).", "r²SCAN single point (10 atoms, 432 k-points): 42 s on 4 vCPUs (AMD EPYC).", "Together these used 12 vCPU-minutes."]}}